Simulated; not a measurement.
{"formula": "C2H8CoMoN2O4", "space_group": "P2_1/c", "property": "electric field gradients and quadrupole couplings", "method": {"name": "r²SCAN+rVV10", "program": "dft", "known_error": "In our tests on 74 crystals, none a known magnet or with a U, 83 quadrupole couplings lay typically 10% from the measured ones, but small ones can be far off, and in four salts with nearly degenerate d orbitals Fe's Mössbauer splittings were mostly 1.6 to 3 times too large."}, "notes": ["The gradients are for atoms at rest. Vzz is the tensor's principal value of largest size. A coupling is the size of eQVzz/h, for the isotope's tabulated quadrupole moment Q (Stone, IAEA, INDC(NDS)-0833, 2021). A site's number counts its element's sites in the structure's order.", "The gradients are those of the magnetic state, whose order, uneven filling of the orbitals or slight distortion can give a site a gradient or an asymmetry that the structure's symmetry forbids. Where it makes a site's atoms differ, the largest is given. An NQR line leaves out the hyperfine field of that order, which would split it.", "Our tests had no ²H, and no ¹⁴N in a molecule. Where water or a CH₃, NH₃ or NH₄ group turns, a measured coupling is an average, and can be far smaller.", "The remaining notes are on the crystal's structure and ground state.", "Without a U, the gap in r²SCAN+rVV10 of a compound with moments on an open d shell can be several times too narrow.", "r²SCAN+rVV10 can choose the wrong magnetic order, or give one to a crystal that really has none."], "caution": "The crystal's structure or ground state is in some doubt; see the notes after the results.", "values": {"sites": {"N1": {"Vzz_1e21_V_per_m2": -7.02, "asymmetry": 0.35, "isotope": "14N", "quadrupole_coupling_size_MHz": 3.47, "highest_NQR_line_MHz": 2.91}, "N2": {"Vzz_1e21_V_per_m2": -7.2, "asymmetry": 0.37, "isotope": "14N", "quadrupole_coupling_size_MHz": 3.56, "highest_NQR_line_MHz": 3.0}, "H1": {"Vzz_1e21_V_per_m2": 2.58, "asymmetry": 0.05, "isotope": "2H", "quadrupole_coupling_size_MHz": 0.178, "highest_NQR_line_MHz": 0.136}, "H2": {"Vzz_1e21_V_per_m2": 2.73, "asymmetry": 0.05, "isotope": "2H", "quadrupole_coupling_size_MHz": 0.189, "highest_NQR_line_MHz": 0.144}, "H3": {"Vzz_1e21_V_per_m2": 3.47, "asymmetry": 0.1, "isotope": "2H", "quadrupole_coupling_size_MHz": 0.24, "highest_NQR_line_MHz": 0.186}, "H4": {"Vzz_1e21_V_per_m2": 2.65, "asymmetry": 0.04, "isotope": "2H", "quadrupole_coupling_size_MHz": 0.183, "highest_NQR_line_MHz": 0.139}, "H5": {"Vzz_1e21_V_per_m2": 3.17, "asymmetry": 0.12, "isotope": "2H", "quadrupole_coupling_size_MHz": 0.219, "highest_NQR_line_MHz": 0.171}, "H6": {"Vzz_1e21_V_per_m2": 2.75, "asymmetry": 0.05, "isotope": "2H", "quadrupole_coupling_size_MHz": 0.19, "highest_NQR_line_MHz": 0.145}, "H7": {"Vzz_1e21_V_per_m2": 3.62, "asymmetry": 0.11, "isotope": "2H", "quadrupole_coupling_size_MHz": 0.25, "highest_NQR_line_MHz": 0.194}, "H8": {"Vzz_1e21_V_per_m2": 3.32, "asymmetry": 0.14, "isotope": "2H", "quadrupole_coupling_size_MHz": 0.23, "highest_NQR_line_MHz": 0.18}, "Co": {"Vzz_1e21_V_per_m2": 11.6, "asymmetry": 0.65, "Vzz_axis": "at 70° to its shortest bond (to O)", "isotope": "59Co", "quadrupole_coupling_size_MHz": 118, "highest_NQR_line_MHz": 24.1}, "Mo": {"Vzz_1e21_V_per_m2": -4.8, "asymmetry": 0.72, "isotope": "95Mo", "quadrupole_coupling_size_MHz": 2.55, "highest_NQR_line_MHz": 0.708}, "C1": {"Vzz_1e21_V_per_m2": 2.66, "asymmetry": 0.36}, "C2": {"Vzz_1e21_V_per_m2": 2.41, "asymmetry": 0.08}, "O1": {"Vzz_1e21_V_per_m2": -1.36, "asymmetry": 0.57, "isotope": "17O", "quadrupole_coupling_size_MHz": 0.84, "highest_NQR_line_MHz": 0.239}, "O2": {"Vzz_1e21_V_per_m2": 3.26, "asymmetry": 0.78, "isotope": "17O", "quadrupole_coupling_size_MHz": 2.02, "highest_NQR_line_MHz": 0.553}, "O3": {"Vzz_1e21_V_per_m2": 3.1, "asymmetry": 0.76, "isotope": "17O", "quadrupole_coupling_size_MHz": 1.92, "highest_NQR_line_MHz": 0.528}, "O4": {"Vzz_1e21_V_per_m2": 2.48, "asymmetry": 0.18, "isotope": "17O", "quadrupole_coupling_size_MHz": 1.54, "highest_NQR_line_MHz": 0.458}}}, "structure": {"cell": {"a": 10.19, "b": 9.518, "c": 7.089, "beta": 106.93}, "sites": [["N", "4e", 0.1638, 0.049, 0.2604], ["N", "4e", 0.3282, 0.691, 0.8045], ["H", "4e", -0.0059, 0.5946, 0.6788], ["H", "4e", 0.1073, 0.5931, 0.5283], ["H", "4e", 0.1293, 0.1308, 0.1667], ["H", "4e", 0.1391, 0.6943, 0.2507], ["H", "4e", 0.1415, 0.0731, 0.3884], ["H", "4e", 0.1794, 0.6897, 0.9538], ["H", "4e", 0.3452, 0.7388, 0.6859], ["H", "4e", 0.3942, 0.7382, 0.924], ["Co", "4e", 0.377, 0.025, 0.3127], ["Mo", "4e", 0.3413, 0.1026, 0.7923], ["C", "4e", 0.1012, 0.5856, 0.679], ["C", "4e", 0.184, 0.703, 0.8028], ["O", "4e", 0.1693, 0.1337, 0.6689], ["O", "4e", 0.3548, 0.0093, 0.0143], ["O", "4e", 0.4115, 0.0064, 0.624], ["O", "4e", 0.424, 0.2324, 0.346]], "relaxed_in": "r²SCAN+rVV10", "starting_structure": "a measured one from the Crystallography Open Database"}, "ground_state": {"method": "r²SCAN+rVV10", "program": "dft", "energy_above_hull_meV_per_atom": 78, "magnetic_order": "ferromagnetic", "kind_of_order_is_decided_in_this_method": false}, "notes_on_the_results": {"notes": ["By Löwdin's projections, Co's d orbitals hold 7.25 electrons, and dxy + dx²−y² − (dxz + dyz)/2 − dz² is +0.36, with z along the axis of Vzz. These counts move charge from anions to cations, so they compare only between sites with like neighbours, and to about 0.03 electron. A positive imbalance makes Vzz more positive, but uneven p orbitals, which aren't counted, often outweigh it.", "The remaining notes are on the crystal's structure and ground state.", "Its volume ends 5% smaller than in the measured structure from which it began. The calculation leaves out thermal and zero-point expansion.", "The magnetic order is undecided, since the lowest states are too close to rank with confidence.", "The gap depends on the order: in r²SCAN+rVV10 and on the same k-points, another state, with opposed spins and no net moment, has a gap that is 0.11 eV wider."]}, "run_times": {"this_property": ["r²SCAN+rVV10 single point with electric field gradients, with its SCF unconverged, 2 runs (72 atoms, 72 k-points, spin-polarised): 11 to 18 min each on 16 vCPUs (AMD EPYC).", "r²SCAN+rVV10 single point with electric field gradients (72 atoms, 72 k-points, spin-polarised): 7.5 min on 32 vCPUs (AMD EPYC).", "r²SCAN+rVV10 single point, with its SCF unconverged (72 atoms, 72 k-points, spin-polarised): 10 min on 16 vCPUs (AMD EPYC).", "r²SCAN+rVV10 single point (72 atoms, 72 k-points, spin-polarised): 7.5 min on 32 vCPUs (AMD EPYC).", "Together these used 18 vCPU-hours."]}}